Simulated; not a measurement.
{"film": "amorphous In–Zn oxide (In:Zn = 2:1)", "defect": "a proton", "series": "Protons in whole cells of amorphous In–Ga–Zn oxides, from film to film", "method": "Plane-wave PAW DFT in our DFT code, at the one k-point (¼, ¼, ¼) and at the film's own fixed lattice. r²SCAN found the structures, with the middle of a smooth cutoff at 330 eV in the searches and then at 540 eV. HSE06, DD-PBE0 and HISS are single points at those structures, at 510 eV. DD-PBE0 has 1/ε∞ = 0.246 of exact exchange, by the film's calculated ε∞, and HISS is a double range-separated hybrid. An even number of electrons was relaxed without spin, and then tested for a lower magnetic state in r²SCAN, but not in the hybrids. \"HSE06, relaxed\" has each structure converged again in HSE06. The search alone was at the k-point (½, ½, ½). A site is named by the metals about its O in the perfect film. The proton was relaxed from three starts on every O, and from more on the lower ones, with no anneal of the film. The hydride was relaxed in holes throughout the cell, and again about the lowest. A minimum or a hop wasn't kept if its atoms that move over 0.5 Å are 20 or more, and form a chain across the cell, and so join their own images. A glass can relax for good when it's disturbed. So at low or limiting minima the defect was undone and the film relaxed, and any gain of over 0.05 eV was added back there, and at each minimum that is nearer to that film than to the first. That test can miss a gain, so a low site may still owe some of its depth to one. It can also find a gain that a form hadn't taken, which puts that form too high. At −1, H was also searched throughout the cell as a hydroxyl beside two electrons that metals trap, mostly by drawing two metals together as the O between them made way. That search was at (¼, ¼, ¼), and passed over any form whose undoing left the glass itself lower. Each such form has its own correction for images. It had no hops, so how fast it arises is unknown. The table's energies are r²SCAN single points at 540 eV on the search's structures. An O's lowest minimum may also be one that the search for hops came upon, and the low sites were searched hardest. The cell's lowest were relaxed again at 540 eV. A linear fit of ours, of the hybrids' energies to interatomic distances, then picked any further minima of charge +1 that a hybrid might put under the lowest, and up to three of those were converged too. One was passed over if it lay in another relaxed film, or if its own or a neighbour's undoing showed a gain in r²SCAN, or by that fit one of over half its depth in a hybrid. No value is the fit's. A formation energy has the Fermi level at the same method's conduction edge, with the atoms at rest, counts O from ½O₂ and H from ½H₂, and has Kumagai and Oba's correction for a charge's images, as the mean over the cell's converged structures at that charge. The level is the Fermi level at which the lowest forms that were found at the two charges tie, wherever they lie in the cell. It's counted from that edge, so one in the gap is negative. Lengths, charges and harmonic wavenumbers are r²SCAN's. In, Ga and Zn count as bonded to O within 2.65, 2.35 and 2.5 Å, and to H within 2.45, 2.2 and 2.25. A bond to O is broken or made if it passes that by 0.15 Å on both sides.", "film's_making": "The film is modelled by 8 cubic, periodic and stoichiometric cells of 168 atoms, with no surface and no hydrogen of their own. A learned potential cooled each from a melt, at 30 K/ps from 1,900 to 700 K, at no pressure. Most compositions were cooled more slowly, but those like this one then tend to crystallise. r²SCAN relaxed the cells to zero pressure, though a cube keeps a shear stress of about 1 GPa, and aged them: it put a vacancy (neutral, and +2) or a proton at each O, or a hydride beside each metal atom, relaxed, undid that and relaxed again, and kept any form that was over 0.04 eV lower with no O–O or metal–metal bond. A wider search can still find lower ones. A sputtered or ALD film isn't made so, and its structure may differ.", "known_errors": "In six cells of different compositions, r²SCAN's search for the proton went on with more starts at every O and about 70% more hops, which lowered the lowest site in one, by 0.06 eV. An anneal by a learned potential, of 32 ps at up to 900 K, then led to a deeper site in two, by 0.12 and 0.18 eV (9 and 15% of the long-range barrier), or in all six, by up to 0.5, if changes that span the cell count. None of those cells was of lowered density. Some of a site's depth in a hybrid may be a gain of the film's that r²SCAN lacks. The remaining tests were of defects at single sites in such films. Forms in five compositions were relaxed again in cells eight times as large, in r²SCAN at the lower cutoff and with no new search. Some bare vacancies then gave their electrons to the band, and fell by 0.4 to 1.5 eV (30% of r²SCAN's gap or more), so the small cell can hold forms that a film wouldn't. They were all three neutral ones whose filled level lay within 0.3 eV of the conduction edge, three of 13 from there to 0.7, and seven of nine at +1 within 0.6, but none of 13 deeper forms. With electrons kept at the defect, 39 levels moved by 0.05 eV (root mean square; 4% of that gap), and 81 formation energies by 0.06, but 20 others, in which more than five atoms move over 0.5 Å, by 0.18 (15%). At the same structures, 16 r²SCAN levels differed in VASP by 0.04 eV, and 40 formation energies by 0.07 (root mean squares; 3 and 5% of the gap). From each method's conduction edge, 29 levels lay on average 0.57 eV higher in r²SCAN than in the RPA with G₀W₀'s edge, and 0.40 higher in HSE06 (19 and 14% of G₀W₀'s gap). DD-PBE0's and HISS's differed from the RPA's by 2 and 5% of it (root mean squares), though their gaps are 17% wider. Those tests were made before the hydroxyl was searched at −1. With about twice the starts its energy stayed within 0.05 eV at 17 of 24 sites, fell at six, by up to 0.3 eV (about 25% of r²SCAN's gap), and rose at one, by 0.4. A site then also starts from the whole cell's other minima, which lowered about one in eight, by a median of 0.3 eV and up to 1.2. Others may be missed by as much. In cells eight times as large, 20 forms with two electrons trapped beside one H were relaxed again too. Five of the nine whose filled level lay over r²SCAN's conduction edge or within 0.3 eV of it gave them to the band, but none of 11 deeper ones. With their electrons kept, their levels moved by 0.05 eV (root mean square; 3% of r²SCAN's gap). With the hydroxyl, 13 r²SCAN levels differed in VASP by 0.02 eV (2% of the gap), and 11 lay on average 0.57 eV over the RPA's, HSE06's 0.36 over, DD-PBE0's 0.04 under and HISS's 0.06 over (19, 12, 1 and 2% of G₀W₀'s gap). The correction for images puts its whole charge at the H, which by a model of two point charges lowers its level by about 0.02 eV.", "lab_check": "We found no measured thermodynamic level or formation energy of this defect in an amorphous film, so those and their trends with composition are unchecked. r²SCAN and HSE06 make H a shallow donor in crystalline ZnO, In₂O₃ and β-Ga₂O₃, as H or muonium is observed to be, while DD-PBE0 and HISS put its (+1/−1) level 0.3 eV under β-Ga₂O₃'s conduction edge. In dense amorphous InGaZnO₄ each method makes the lowest H⁺ stabler than the lowest H⁻ up to the conduction edge, in all eight cells, and in HSE06 no neutral atom was stable at any of 58 sites, as measured carriers and muons imply. A hydroxyl beside two trapped electrons, which was searched after that check, is stabler than the cell's lowest H⁺ at the edge in one of them in DD-PBE0 and HISS, and in none in r²SCAN or HSE06. With no bar set, H⁻'s filled level there (at the 50 or so sites where it stood out from the valence band) was on average 27% shallower in HSE06 than a measured state that grows with H but may be OH's, and 3 to 6% deeper in HISS and DD-PBE0. Five of hydrogen's harmonic wavenumbers in crystalline ZnO and In₂O₃ were 5.3% from measured ones in r²SCAN (root mean square, with the stretches' anharmonicity taken out), which just misses our bar of 5%. HSE06's gap of amorphous InGaZnO₄ is 21% under measured ones, and DD-PBE0's and HISS's are 8 to 9% over.", "cell": {"name": "cell 5", "atoms": "In48 Zn24 O96", "side_Å": 12.98, "film's_density_g/cm³": 6.48, "defects_per_cm³": "5e+20"}, "table_in_r²SCAN": {"columns": "the O and its metals; and at its lowest minimum, H's distances to that O and to the next in Å, the furthest move of an atom of the film in Å, and the energy. Energies are in eV, over the table's lowest.", "rows": ["72 In3Zn 0.996 1.69 0.5 0.95", "73 In2Zn2 0.984 1.80 1.1 0.41", "74 In3Zn 0.976 2.04 0.4 1.33", "75 In2Zn2 0.970 2.30 0.8 0.85", "76 In2Zn2 0.992 1.97 1.0 1.38", "77 In3Zn 1.008 1.53 0.8 0.57", "78 In3Zn 0.989 1.80 1.2 1.00", "79 In3Zn 0.990 1.74 2.3 0.38", "80 In3Zn 0.984 1.81 0.9 0.69", "81 In4 0.994 1.78 0.8 1.39", "82 InZn2 1.063 1.48 0.8 0.19", "83 In2Zn2 0.980 1.95 0.9 0.99", "84 In2Zn2 1.023 1.62 0.8 1.02", "85 InZn2 0.976 1.81 0.8 0.16", "86 In3Zn 0.998 1.74 0.9 0.87", "87 In2Zn 1.008 1.65 0.8 0.00", "88 In3 0.967 2.48 0.8 0.36", "89 In2Zn 0.987 1.83 0.9 0.46", "90 In3Zn 0.998 1.68 1.0 0.77", "91 In3 0.971 2.74 0.8 1.04", "92 In3Zn 0.978 1.96 0.5 0.88", "93 In4 1.007 1.64 0.5 1.15", "94 In3Zn 0.973 2.38 0.8 0.57", "95 In3Zn 0.971 2.50 0.8 0.94", "96 In4 0.972 1.99 0.9 0.50", "97 In3 0.984 1.88 1.0 1.07", "98 In2Zn2 0.989 1.74 1.2 0.47", "99 In3Zn 0.982 2.01 1.0 1.00", "100 In4 0.994 1.71 0.5 0.05", "101 In2Zn2 1.018 1.56 0.6 1.16", "102 In2Zn2 1.009 1.66 0.8 1.03", "103 In3 0.988 1.87 0.6 0.97", "104 In3Zn 1.001 1.69 0.4 0.67", "105 In3 0.967 2.41 0.5 1.17", "106 In3Zn 1.000 1.70 1.0 1.04", "107 In3Zn 0.987 1.81 0.9 0.50", "108 In3Zn 0.984 1.79 0.7 0.23", "109 In2Zn2 0.982 2.01 1.0 1.46", "110 In2Zn2 0.996 1.71 0.6 1.69", "111 In4 0.991 1.72 0.9 0.97", "112 In2Zn2 1.019 1.55 0.9 1.31", "113 In3Zn 0.974 2.08 0.8 0.82", "114 In3Zn 0.976 1.79 1.0 0.47", "115 In3 1.005 1.64 1.7 0.48", "116 InZn3 1.034 1.54 1.0 0.61", "117 In4 1.040 1.52 1.2 1.23", "118 In2Zn2 0.969 2.04 0.7 0.80", "119 In3 1.020 1.57 0.8 0.69", "120 In3Zn 0.984 1.89 0.5 1.59", "121 InZn3 0.988 1.86 1.0 1.00", "122 In3Zn2 0.972 2.54 0.9 0.84", "123 In2Zn2 0.983 2.04 0.8 0.51", "124 In2Zn2 1.034 1.50 0.7 1.00", "125 In3 0.996 1.76 0.9 0.68", "126 In2Zn2 0.996 1.77 0.9 0.92", "127 In3Zn 0.987 1.79 0.7 0.29", "128 In3Zn 1.005 1.73 0.9 0.89", "129 In3Zn2 0.987 1.71 0.9 1.17", "130 In3Zn 0.970 2.20 0.6 1.00", "131 In2Zn2 0.986 1.81 1.5 1.09", "132 In3 1.033 1.51 0.5 0.55", "133 In3Zn 0.985 1.86 0.7 0.88", "134 In4 0.970 2.27 1.0 1.73", "135 In3Zn 0.976 2.09 0.9 1.01", "136 In4 0.996 1.68 0.8 0.67", "137 In3 0.968 2.40 0.9 0.77", "138 In4Zn 1.036 1.45 0.5 1.18", "139 In3Zn 0.976 2.13 0.9 0.94", "140 In3Zn 0.982 2.04 1.1 0.86", "141 In2Zn2 0.970 2.40 0.9 1.38", "142 In2Zn2 1.003 1.64 0.8 0.64", "143 In2Zn2 1.017 1.66 0.8 1.35", "145 In3Zn 0.986 1.74 1.1 0.42", "146 In2Zn 0.985 1.76 0.5 0.60", "147 In4 0.985 1.77 0.4 0.63", "148 In3Zn 0.991 1.76 0.5 0.67", "149 In3Zn 1.000 1.52 0.8 0.42", "150 In3 1.019 1.55 0.8 1.01", "151 In2Zn 1.021 1.61 0.4 0.51", "152 In2Zn2 0.972 2.15 1.0 1.02", "153 In4 0.974 2.15 0.8 1.28", "154 In3Zn 0.969 2.55 0.9 0.93", "155 In4 0.991 1.72 0.5 1.50", "156 In4 0.999 1.74 1.4 0.71", "157 In3Zn 0.996 1.72 0.3 1.16", "158 In3Zn 1.019 1.53 0.5 0.90", "159 In2Zn2 1.015 1.56 0.8 1.28", "160 In2Zn2 0.995 1.76 0.8 0.80", "161 InZn2 0.985 1.75 1.1 0.67", "162 In2Zn2 0.985 1.88 0.9 0.48", "163 In3Zn 0.983 1.98 1.0 1.35", "164 In3Zn 0.976 1.89 2.4 0.71", "165 In3 1.014 1.62 0.4 0.45", "166 In2Zn2 0.973 2.21 0.8 1.17", "167 In4 1.023 1.58 0.8 1.40"], "mean_eV": 0.86, "standard_deviation_eV": 0.37, "mean_by_metals_eV": {"InZn2": "0.34 at 3 sites", "In2Zn": "0.39 at 4 sites", "In3": "0.77 at 12 sites", "In3Zn": "0.81 at 34 sites", "In2Zn2": "1.01 at 24 sites", "In4": "1.02 at 13 sites"}}, "O_on_which_no_minimum_was_kept": {"In4": 1}, "cell's_gap_eV": {"r²SCAN": 0.92, "HSE06": 1.98, "DD-PBE0": 2.63, "HISS": 2.87, "HSE06, relaxed": 2.05}, "lowest_at_charge_+1": [{"site": "O 87 (In2Zn)", "its_metals_in_the_perfect_film_(and_how_many_O_each_has)": "Zn at 1.95 Å (5 O), In at 2.07 Å (5 O), In at 2.09 Å (6 O)", "hydrogen_is": "a hydroxyl", "hydrogen": [{"nearest_O_Å": 1.008, "next_O_Å": 1.65, "between_those_O_Å": 2.65, "nearest_O's_metals": "Zn at 2.08 Å (5 O), In at 2.24 Å (6 O), In at 2.25 Å (5 O)", "Bader_charge_e": 0.62}], "H's_wavenumbers_cm⁻¹": [2881, 1219, 1074], "film's_change": {"furthest_move": "O by 0.78 Å", "move_over_0.5_Å": "1 O", "bonds_broken": "1 In–O", "bonds_made": "1 In–O"}, "atoms_within_3.5_Å_xyz": "H 0.00 0.00 0.00; O -0.32 0.78 -0.56; O 0.67 -1.22 0.89; Zn -0.05 2.41 0.70; In 1.58 1.09 -1.71; In -2.38 0.05 -1.05; Zn 0.56 -0.34 2.63; O -1.48 -1.80 -1.45; O -0.49 1.29 2.43; Zn 2.56 -1.18 0.31; O 2.81 0.73 -0.02; In -0.35 -2.88 0.17; O -3.03 1.18 0.58; O 1.53 -0.71 -2.88; O 1.25 3.11 -0.89", "formation_energy_eV": {"r²SCAN": -1.68, "HSE06": -1.57, "DD-PBE0": -1.29, "HISS": -1.27}, "notes": ["Converging it again in HSE06 moved an atom by 0.7 Å, to another structure, so that has no value."]}, {"site": "O 87 (In2Zn)", "its_metals_in_the_perfect_film_(and_how_many_O_each_has)": "Zn at 1.95 Å (5 O), In at 2.07 Å (5 O), In at 2.09 Å (6 O)", "hydrogen_is": "a hydroxyl", "hydrogen": [{"nearest_O_Å": 1.011, "next_O_Å": 1.63, "between_those_O_Å": 2.64, "nearest_O's_metals": "Zn at 2.07 Å (5 O), In at 2.24 Å (6 O), In at 2.24 Å (5 O)", "Bader_charge_e": 0.62}], "H's_wavenumbers_cm⁻¹": [2828, 1232, 1089], "film's_change": {"furthest_move": "O by 0.79 Å", "move_over_0.5_Å": "1 O", "bonds_broken": "1 In–O", "bonds_made": "1 In–O"}, "atoms_within_3.5_Å_xyz": "H 0.00 0.00 0.00; O -0.33 0.77 -0.56; O 0.65 -1.21 0.88; Zn -0.07 2.41 0.69; In 1.55 1.10 -1.74; In -2.40 0.04 -1.03; Zn 0.55 -0.32 2.62; O -1.51 -1.83 -1.49; O -0.52 1.29 2.43; Zn 2.54 -1.17 0.30; O 2.78 0.74 -0.05; In -0.36 -2.88 0.16; O 1.46 -0.74 -2.88; O -3.04 1.20 0.58", "formation_energy_eV": {"r²SCAN": -1.68, "HSE06": -1.52, "DD-PBE0": -1.24, "HISS": -1.18, "HSE06, relaxed": -1.54}, "notes": ["Converging it again in HSE06 moved an atom by 0.6 Å, to the same structure as another site, so the two count once in relaxed HSE06."]}, {"site": "O 100 (In4)", "its_metals_in_the_perfect_film_(and_how_many_O_each_has)": "In at 2.07 Å (5 O), In at 2.19 Å (6 O), In at 2.29 Å (6 O), In at 2.40 Å (6 O)", "hydrogen_is": "a hydroxyl", "hydrogen": [{"nearest_O_Å": 0.994, "next_O_Å": 1.71, "between_those_O_Å": 2.69, "nearest_O's_metals": "In at 2.10 Å (5 O), In at 2.28 Å (6 O)", "Bader_charge_e": 0.61}], "H's_wavenumbers_cm⁻¹": [3129, 1153, 953], "film's_change": {"furthest_move": "O by 0.47 Å", "bonds_broken": "3 In–O", "bonds_made": "1 In–O"}, "atoms_within_3.5_Å_xyz": "H 0.00 0.00 0.00; O 0.29 -0.42 0.85; O -0.64 1.06 -1.19; O -1.58 -1.75 -0.59; Zn -1.17 2.16 0.32; In 1.68 0.92 1.69; In -1.81 -0.97 1.54; Zn 1.10 1.39 -1.98; O 2.06 1.89 -0.22; In -1.88 -0.30 -2.13; O -2.12 1.11 1.66; In 0.35 -2.94 -0.12; O 1.60 -2.35 -1.79", "formation_energy_eV": {"r²SCAN": -1.63, "HSE06": -1.57, "DD-PBE0": -1.28, "HISS": -1.3, "HSE06, relaxed": -1.54}}], "lowest_H⁻_at_charge_−1,_from_169_starts": [{"hydrogen_is": "H on metal", "hydrogen": [{"nearest_O_Å": 2.589, "its_metals": "In at 1.87 Å (5 O), In at 1.92 Å (4 O)", "Bader_charge_e": -0.45}], "H's_wavenumbers_cm⁻¹": [1401, 1159, 636], "film's_change": {"furthest_move": "O by 1.83 Å", "move_over_0.5_Å": "2 O and 1 In", "bonds_broken": "3 In–O", "bonds_made": "4 In–O"}, "atoms_within_3.5_Å_xyz": "H 0.00 0.00 0.00; In 1.48 1.13 0.15; In 0.52 -1.30 -1.31; In -2.44 0.60 0.37; O -2.06 -1.43 -0.62; O 0.80 -2.42 0.46; O -1.59 -0.19 2.06; O 0.41 2.35 -1.27; O 2.27 -0.10 -1.65; O 0.57 2.11 1.89; O 2.85 -0.40 1.02; O -2.16 1.23 -1.78; In -1.52 -2.33 1.38; O -0.48 -0.72 -3.05; In 1.79 -1.89 2.22", "formation_energy_eV": {"r²SCAN": 0.82, "HSE06": 0.69, "DD-PBE0": 0.4, "HISS": 0.28, "HSE06, relaxed": 0.64}, "notes": ["Converging it again in HSE06 moved an atom by 0.8 Å, to another structure, whose energy is the one given."]}, {"hydrogen_is": "H on metal", "hydrogen": [{"nearest_O_Å": 2.54, "its_metals": "Zn at 1.66 Å (4 O), Zn at 1.78 Å (3 O)", "Bader_charge_e": -0.45}], "H's_wavenumbers_cm⁻¹": [1437, 943, 692], "film's_change": {"furthest_move": "O by 2.15 Å", "move_over_0.5_Å": "5 O and 1 In", "bonds_broken": "5 In–O and 2 Zn–O", "bonds_made": "6 In–O and 1 Zn–O"}, "atoms_within_3.5_Å_xyz": "H 0.00 0.00 0.00; Zn 0.15 0.82 -1.44; Zn 0.09 -1.74 -0.38; O 1.79 -1.68 0.66; O -1.94 1.47 -1.22; In 0.47 2.28 1.41; In 1.35 -0.46 2.34; O 2.38 1.19 1.16; O -1.73 -2.31 -0.42; O 0.61 2.74 -0.82; O 2.20 0.71 -2.03; O -0.58 -0.62 3.05; O -0.28 0.08 -3.21; In 3.28 0.00 -0.33; O 0.81 -2.23 -2.29; O -1.58 2.65 1.19; In -3.11 1.33 0.72", "formation_energy_eV": {"r²SCAN": 0.84, "HSE06": 0.67, "DD-PBE0": 0.38, "HISS": 0.2, "HSE06, relaxed": 0.63}}], "level_(+1/−1)_with_H⁻_alone_at_−1,_from_the_conduction_edge_eV": {"r²SCAN": 1.25, "HSE06": 1.12, "DD-PBE0": 0.83, "HISS": 0.75}, "methods_agree_on_its_sign": true, "lowest_hydroxyls_beside_two_trapped_electrons_at_charge_−1,_from_405_starts": [{"hydrogen_is": "a hydroxyl", "hydrogen": [{"nearest_O_Å": 0.977, "next_O_Å": 1.74, "between_those_O_Å": 2.59, "nearest_O's_metals": "Zn at 1.98 Å (4 O), In at 2.09 Å (5 O), In at 2.52 Å (6 O)", "Bader_charge_e": 0.6}], "trapped_electrons": {"of_the_highest_filled_level": "In with 4 O has 11% (and gains 0.41 e), In with 5 O has 10% (and gains 0.30 e)", "closest_of_those_metals": "In–In at 2.81 Å, against 3.09 in the perfect film"}, "H's_wavenumbers_cm⁻¹": [3442, 1033, 770], "film's_change": {"furthest_move": "O by 1.76 Å", "move_over_0.5_Å": "6 O, 3 In and 1 Zn", "bonds_broken": "7 In–O and 1 Zn–O", "bonds_made": "9 In–O and 1 Zn–O"}, "atoms_within_3.5_Å_xyz": "H 0.00 0.00 0.00; O -0.76 -0.59 0.19; O 1.09 1.16 0.71; O 1.07 -0.34 -2.16; In 0.08 0.22 2.43; In -1.93 -0.30 -1.51; In 2.46 0.33 -0.63; Zn -0.48 -2.53 0.45; O -1.77 1.85 -0.76; In -0.43 2.86 0.58; O 0.37 -1.95 2.21; O -1.45 1.71 2.07; Zn -3.14 1.13 0.87; O 3.18 -1.44 0.07", "formation_energy_eV": {"r²SCAN": 0.55, "HSE06": 0.44, "DD-PBE0": 0.21, "HISS": 0.34, "HSE06, relaxed": 0.23}, "notes": ["Here, in r²SCAN, HSE06 and HISS, the highest filled level lies over the conduction edge or within 0.3 eV of it, so in a larger cell the band may take its electrons.", "Converging it again in HSE06 moved an atom by 0.9 Å, to another structure, whose energy is the one given.", "It came from the search at a single site, whose runs are in that one's record.", "The film doesn't go back once this form is undone, but in r²SCAN stays 0.07 eV over where it began, which could hide a gain of its own."]}, {"hydrogen_is": "a hydroxyl", "hydrogen": [{"nearest_O_Å": 0.988, "next_O_Å": 1.77, "between_those_O_Å": 2.73, "nearest_O's_metals": "In at 2.25 Å (6 O), In at 2.26 Å (5 O), In at 2.39 Å (6 O)", "Bader_charge_e": 0.61}], "trapped_electrons": {"of_the_highest_filled_level": "In with 4 O has 19% (and gains 0.62 e), In with 5 O has 15% (and gains 0.39 e)", "closest_of_those_metals": "In–In at 3.02 Å, against 3.51 in the perfect film"}, "H's_wavenumbers_cm⁻¹": [3280, 1057, 992], "film's_change": {"furthest_move": "O by 2.61 Å", "move_over_0.5_Å": "2 O and 1 In", "bonds_broken": "2 In–O and 1 Zn–O", "bonds_made": "4 In–O"}, "atoms_within_3.5_Å_xyz": "H 0.00 0.00 0.00; O -0.51 -0.74 0.42; O 0.80 1.55 -0.28; In -2.48 0.27 0.77; O -2.26 0.38 -1.32; In -1.60 -1.71 -1.47; In 0.61 -1.78 2.08; O 0.28 -1.51 -2.37; In 0.57 2.21 1.67; O -1.40 1.60 2.12; In 2.65 1.17 -1.28; Zn 1.67 -2.36 -1.38; O 3.05 -0.89 -1.02; Zn 0.34 3.33 -1.01", "formation_energy_eV": {"r²SCAN": 0.73, "HSE06": 0.6, "DD-PBE0": 0.32, "HISS": 0.41, "HSE06, relaxed": 0.57}, "notes": ["Here, in r²SCAN, the highest filled level lies over the conduction edge or within 0.3 eV of it, so in a larger cell the band may take its electrons.", "The film doesn't go back once this form is undone, but in r²SCAN stays 1.75 eV over where it began, which could hide a gain of its own."]}, {"hydrogen_is": "a hydroxyl", "hydrogen": [{"nearest_O_Å": 0.97, "next_O_Å": 2.33, "between_those_O_Å": 3.29, "nearest_O's_metals": "Zn at 2.02 Å (5 O), In at 2.29 Å (6 O), Zn at 2.42 Å (5 O), In at 2.51 Å (5 O)", "Bader_charge_e": 0.57}], "trapped_electrons": {"of_the_highest_filled_level": "In with 5 O has 14% (and gains 0.50 e), In with 5 O has 14% (and gains 0.51 e)", "closest_of_those_metals": "In–In at 3.10 Å, against 3.77 in the perfect film"}, "H's_wavenumbers_cm⁻¹": [3647, 829, 794], "film's_change": {"furthest_move": "O by 3.39 Å", "move_over_0.5_Å": "7 O and 1 In", "bonds_broken": "5 In–O and 1 Zn–O", "bonds_made": "6 In–O and 2 Zn–O"}, "atoms_within_3.5_Å_xyz": "H 0.00 0.00 0.00; O 0.92 0.26 -0.16; O -2.18 -0.53 0.63; Zn 1.17 -2.01 -0.98; Zn 1.14 0.89 -2.07; O -0.97 1.51 -1.81; In -2.13 1.46 0.12; O -0.70 -2.27 -1.14; O 0.42 -0.76 2.60; In 2.22 -0.40 1.60; O -0.61 2.88 0.59; In 1.51 2.50 0.80; In -1.42 -1.59 2.26; O 2.83 -1.68 -0.03; In -2.80 -1.73 -0.99", "formation_energy_eV": {"r²SCAN": 0.73, "HSE06": 0.5, "DD-PBE0": 0.23, "HISS": 0.28, "HSE06, relaxed": 0.46}, "notes": ["Here, in r²SCAN, the highest filled level lies over the conduction edge or within 0.3 eV of it, so in a larger cell the band may take its electrons.", "The film doesn't go back once this form is undone, but in r²SCAN stays 1.19 eV over where it began, which could hide a gain of its own."]}, {"hydrogen_is": "a hydroxyl", "hydrogen": [{"nearest_O_Å": 0.986, "next_O_Å": 1.79, "between_those_O_Å": 2.74, "nearest_O's_metals": "In at 2.17 Å (6 O), In at 2.23 Å (6 O)", "Bader_charge_e": 0.6}], "trapped_electrons": {"of_the_highest_filled_level": "Zn with 3 O has 18% (and gains 0.43 e), In with 4 O has 17% (and gains 0.60 e)", "closest_of_those_metals": "Zn–In at 2.62 Å, against 3.54 in the perfect film"}, "H's_wavenumbers_cm⁻¹": [3299, 1075, 876], "film's_change": {"furthest_move": "O by 2.33 Å", "move_over_0.5_Å": "7 O and 1 In", "bonds_broken": "6 In–O and 3 Zn–O", "bonds_made": "7 In–O and 3 Zn–O"}, "atoms_within_3.5_Å_xyz": "H 0.00 0.00 0.00; O 0.22 -0.36 0.89; O -0.64 1.10 -1.26; O -1.61 -1.71 -0.64; Zn -1.24 2.13 0.26; In -1.84 -0.95 1.50; In 1.59 1.09 1.74; Zn 1.12 1.42 -2.00; O 2.02 2.01 -0.15; In -1.92 -0.24 -2.16; In 0.32 -2.90 -0.11; O -2.56 1.04 1.27; O -0.05 2.59 1.93; O 1.55 -2.25 -1.75; O -0.81 -2.88 1.72", "formation_energy_eV": {"r²SCAN": 0.73, "HSE06": 0.65, "DD-PBE0": 0.37, "HISS": 0.64, "HSE06, relaxed": 0.58}, "notes": ["Here, in r²SCAN, the highest filled level lies over the conduction edge or within 0.3 eV of it, so in a larger cell the band may take its electrons.", "The film doesn't go back once this form is undone, but in r²SCAN stays 1.16 eV over where it began, which could hide a gain of its own."]}], "that_level_with_the_lower_of_H⁻_and_a_hydroxyl_beside_two_trapped_electrons_eV": {"r²SCAN": 1.12, "HSE06": 1.01, "DD-PBE0": 0.75, "HISS": 0.75}, "methods_agree_on_that_one's_sign": true, "note_on_it": "In r²SCAN and HSE06 it rests on a shallow trap, whose electrons the band may take in a larger cell.", "notes": ["The defect was undone at 63 minima of charge +1, and the film gained under 0.05 eV at each."], "run_times": ["rough r²SCAN relaxations of a search, in our DFT code, 184 runs (168 to 169 atoms): 60 to 2,249 s each on 4 vCPUs (AMD EPYC, Intel Xeon).", "r²SCAN single points at the search's sites, with the search for lower states, in our DFT code, 4 runs (169 atoms): 3,044 to 5,393 s each on 8 vCPUs (AMD EPYC).", "r²SCAN single points at the search's sites, with the search for lower states, in our DFT code (169 atoms): 10 s on one H100.", "r²SCAN relaxation and single point, in our DFT code, 15 runs (168 to 169 atoms): 159 to 575 s each on 8 vCPUs (AMD EPYC, Intel Xeon).", "single points in HSE06, DD-PBE0, HISS, with the search for lower states, in our DFT code, 25 runs (169 atoms): 38 to 81 s each on one H100.", "HSE06 relaxation and single point, in our DFT code, 11 runs (169 atoms): 24 to 35 s each on one H100.", "single points in HSE06, DD-PBE0, HISS, with the search for lower states, in our DFT code (168 atoms): 37 s on one H200.", "HSE06 relaxation and single point, in our DFT code (168 atoms): 25 s on one H200.", "single points in r²SCAN, HSE06, DD-PBE0, HISS, with the search for lower states, in our DFT code (168 atoms): 121 s on one H200.", "single points in HSE06, with the search for lower states, in our DFT code (168 atoms): 36 s on one H200.", "the whole cell's rough r²SCAN force constants, by finite differences, in our DFT code, 12 runs (169 atoms): 7,388 to 32,791 s each on 4 vCPUs (AMD EPYC, Intel Xeon).", "r²SCAN saddle search and single point, in our DFT code, 15 runs (169 atoms): 193 to 1,194 s each on 8 vCPUs (AMD EPYC, Intel Xeon).", "HSE06 saddle search and single point, in our DFT code, 13 runs (169 atoms): 30 to 60 s each on one H100.", "the whole cell's rough r²SCAN force constants, by finite differences, in our DFT code, 9 runs (169 atoms): 138 to 184 s each on one H100.", "single points in HSE06, DD-PBE0, HISS, with the search for lower states, in our DFT code (169 atoms): 2,623 s on 16 vCPUs (AMD EPYC 9755).", "HSE06 saddle search and single point, in our DFT code, 2 runs (169 atoms): 1,502 to 1,839 s each on 16 vCPUs (AMD EPYC 9755).", "the molecule H₂ in each method, in our DFT code (2 atoms): 141 s on 8 vCPUs (AMD EPYC).", "r²SCAN force constants by finite differences, in our DFT code, 11 runs (169 atoms): 331 to 835 s each on 8 vCPUs (AMD EPYC, Intel Xeon)."]}